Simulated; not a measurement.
{"formula": "CuSbS2", "space_group": "P-1", "property": "orbital make-up of the electronic states", "method": {"name": "r²SCAN+rVV10, with Löwdin's projections of the states", "program": "our DFT code", "known_error": "In our tests on 61 crystals, our DFT code and VASP agreed within 0.05 eV on a centre and 1 point on a share nine times in ten, but another choice of orbitals often changes a share by 10 to 60% of itself, and typically moves a centre by 0.1 eV, or by 0.3 for an early metal's d and 0.7 for a metal's p."}, "notes": ["Our DFT code projects the states on free atoms' orbitals, made orthogonal by Löwdin's method, and our own script averages over energy, so counts and shares are approximate.", "A shell's centre is the mean energy of the middle 80% of its filled states, over all its element's atoms, and its marks are the means around their 10% and 90% points. Its count includes its share of the bonds, so a formally empty shell has one too.", "Energies are from the valence-band top, and states are counted down to −12 eV, or −17 for Sb 5s, Sb 5p and S 3p. A shell may have gaps between its marks, so its centre is a mean and needn't be a level. Weight in a distant band can pull a mark far out, and the centre too.", "The shares of the highest filled and the lowest empty state are means over any states that are degenerate with them. Those within 0.3 eV can differ, since a flatter band nearby can outweigh that state.", "The rest of the states lies in shells that aren't named, such as most elements' outer s, or in no orbital, as between the atoms. Most metals' empty p shells aren't projected on, so their neighbours' counts and shares take in part of that weight.", "These states are calculated without spin–orbit coupling, which would split Sb 5p.", "The remaining notes are on the crystal's structure and ground state.", "r²SCAN+rVV10 puts Cu's and Ag's filled d levels too high, so such a compound's gap is typically 0.6 to 1.1 eV too narrow, and can close."], "values": {"filled_shells": {"Cu 3d": {"electrons_per_atom": 9.7, "centre_eV": -1.99, "lower_mark_eV": -3.7, "upper_mark_eV": -0.9}, "Sb 5s": {"electrons_per_atom": 1.8, "centre_eV": -8.8, "lower_mark_eV": -14.2, "upper_mark_eV": -2.4}, "Sb 5p": {"electrons_per_atom": 2.4, "centre_eV": null, "lower_mark_eV": null, "upper_mark_eV": -1.3}, "S 3p": {"electrons_per_atom": 4.7, "centre_eV": -3.53, "lower_mark_eV": -6.5, "upper_mark_eV": -0.9}}, "shares_within_0.3_eV_of_the_valence_band_top_percent": {"S 3p": 47, "Cu 3d": 35, "Sb 5p": 10, "Sb 5s": 3, "the rest": 4}, "shares_within_0.3_eV_of_the_conduction_band_bottom_percent": {"Sb 5p": 44, "S 3p": 29, "Sb 5s": 9, "Cu 3d": 5, "the rest": 13}, "shares_of_the_highest_filled_state_percent": {"S 3p": 49, "Cu 3d": 28, "Sb 5p": 16, "Sb 5s": 4, "the rest": 3}, "shares_of_the_lowest_empty_state_percent": {"Sb 5p": 46, "S 3p": 28, "Sb 5s": 10, "Cu 3d": 4, "the rest": 11}}, "structure": {"cell": {"a": 5.721, "b": 5.837, "c": 6.622, "alpha": 118.34, "beta": 102.49, "gamma": 98.08}, "sites": [["Cu", "2i", 0.0432, 0.029, 0.3368], ["Sb", "2i", 0.4094, 0.6387, 0.7818], ["S", "2i", 0.1841, 0.3661, 0.29], ["S", "2i", 0.3407, 0.1854, 0.734]], "relaxed_in": "r²SCAN+rVV10", "starting_structure": "a calculated one from the Alexandria database"}, "ground_state": {"method": "r²SCAN+rVV10", "program": "our DFT code", "energy_above_hull_meV_per_atom": 137, "magnetic_order": "none"}, "notes_on_the_results": {"notes": ["Part of Sb 5p lies far down, among the s bands, which pull its lower mark down to −12.4 eV, and can pull its centre too, which comes out at −4.80 eV, so neither is given as a value.", "The remaining notes are on the crystal's structure and ground state.", "Another structure of this formula, a measured one (COD 9009503) in space group Pnma, lies 135 meV per atom below the crystal."]}, "run_times": {"this_property": ["Our DFT code, r²SCAN+rVV10 single point with density of states (8 atoms, 6×6×6 k-mesh, 1,210-point k-mesh for the density of states): 49 s on 16 vCPUs (Intel Xeon)."]}}